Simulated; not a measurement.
{"formula": "Ag3NbS4", "space_group": "P-43m", "property": "point defect", "of": {"defect": "W on Nb's site"}, "method": {"name": "DD-RSH-CAM supercell at one k-point, with the atoms held where r²SCAN+rVV10 left them after a search in PBEsol, and corrected for its size", "program": "VASP 6.6.1, with our DFT code for the band gap and the permittivities, and pydefect 0.10.1 for the correction", "known_error": "Seventeen donors' levels were 0.19 eV from measured ones on average, but the six deeper than 0.1 eV were 0.4 off and the worst 1.7."}, "notes": ["Charges from +1 to −1 were calculated, in a supercell of 48 atoms whose images lie 10.4 Å apart. There, at one mean-value k-point, away from Γ, VASP relaxed ten defect structures with PBEsol, and then, with r²SCAN+rVV10, the best at each charge that the defect held. A relaxation stops, often at its first step in the second functional, once it is predicted to gain under 4 meV more in the first or 8 meV in the second, and that gain is counted. One that runs out of steps may have up to 50 meV left. The size correction (after Kumagai and Oba) uses a static permittivity of 5.2.", "Where W has a partly filled d or f shell, its levels are less sure, since its structures and spins come from semilocal functionals, and a hybrid too can misplace such a shell.", "Each charge's spin was chosen at a k-point that splits degenerate levels, and in PBEsol unless another came close there, so a higher one may be the true one. Only the nearest neighbours are listed, so longer bonds may be left out.", "Spin–orbit coupling is left out, though it is strong in the 5d shell of W, so any level or spin that involves that shell is less sure.", "The remaining notes are on the crystal's structure and ground state.", "r²SCAN+rVV10 puts Cu's and Ag's filled d levels too high, so such a compound's gap is typically 0.6 to 1.1 eV too narrow, and can close."], "structure": {"cell": {"a": 5.988}, "sites": [["Ag", "3c", 0, 0.5, 0.5], ["Nb", "1b", 0.5, 0.5, 0.5], ["S", "4e", 0.2741, 0.2741, 0.2741]], "relaxed_in": "r²SCAN+rVV10", "starting_structure": "a calculated one, made by putting other elements into a structure from the Materials Project or the Crystallography Open Database and relaxing it with the learned potential PET-OMat"}, "values": {"host_band_gap_eV": 3.39, "stable_charges": [1, 0, -1], "transition_levels": [{"charges": "+1/0", "above_valence_band_eV": 1.47, "below_conduction_band_eV": 1.92}, {"charges": "0/-1", "above_valence_band_eV": 2.81, "below_conduction_band_eV": 0.58}]}, "ground_state": {"method": "r²SCAN+rVV10", "program": "our DFT code", "energy_above_hull_meV_per_atom": 41, "magnetic_order": "none"}, "notes_on_the_results": {"notes": ["VASP then ran DD-RSH-CAM on three of the defect's structures and on the perfect cell, with the atoms held. Those are the states that were stable in r²SCAN or might become so, with any other spin that lay lowest in PBEsol but that neither of the two could hold, and the hybrid hasn't tested any other charge. The valence-band top is the perfect cell's highest level, moved by r²SCAN's step from its k-point to the true top, and the gap of 3.4 eV is DD-RSH-CAM's by our DFT code. DD-RSH-CAM's share of exact exchange falls from 100% at short range to 21% at long range, which is the inverse of the crystal's electronic permittivity, and is half way between at 0.4 Å. Where a band edge is made of d levels whose shell isn't full, DD-RSH-CAM's gap can be far too wide: by 1 to 3 eV in the monoxides from MnO to NiO (Liu et al., 2020, J. Phys.: Condens. Matter 32, 015502). In our tests it is 0.7 eV too wide in TiO₂, whose shell is empty, and in LiCoO₂, whose cobalt has no moment, it is 6.5 eV where HSE06 gives 4.2.", "As the Fermi level rises through the gap, the defect's charge goes from +1 to 0, then −1. (+1/0) lies 1.47 eV above the valence-band top and 1.92 eV below the conduction-band bottom. (0/−1) lies 2.81 eV above the valence-band top and 0.58 eV below the conduction-band bottom.", "Counting from the valence-band top, the study from r²SCAN+rVV10's energies, in HSE06's gap of 2.6 eV, has (+1/0) at 1.28 eV; (0/−1) at 2.29 eV. That puts (+1/0) 1.28 eV and (0/−1) 0.27 eV below HSE06's conduction-band bottom.", "At a charge of +1, it has 4 S at 2.28 Å, where Nb had 4 S at 2.34 Å. At a charge of 0, with one unpaired electron and 90% of the atoms' spin on one W, it has 4 S at 2.31 Å, where Nb had 4 S at 2.34 Å. At a charge of −1, with two unpaired electrons and 89% of the atoms' spin on one W, it has 4 S at 2.34 Å, where Nb had 4 S at 2.34 Å."]}, "run_times": {"this_property": ["Our DFT code, r²SCAN DFPT permittivity and Born charges with their ground state (8 atoms, 5×5×5 k-mesh, further k-points of its own for the field's response): 23 s on 4 vCPUs (AMD EPYC).", "Our DFT code, RPA@r²SCAN dielectric matrix at one q-point with its ground state (8 atoms, 4 k-points, 896 empty bands, 150 eV screening cutoff): 11 s on 16 vCPUs (AMD EPYC).", "Our DFT code, DD-RSH-CAM single point (8 atoms, 54 k-points): 20 s on 16 vCPUs (AMD EPYC).", "Our DFT code, DD-RSH-CAM's screened stand-in single point with band energies (8 atoms, 54 k-points, bands at 2 k-points): 60 s on 16 vCPUs (Intel Xeon).", "Our DFT code, r²SCAN single point, 2 runs (8 atoms): 8 s (54 k-points) and 12 s (256 k-points) on 4 vCPUs (AMD EPYC).", "Our DFT code, r²SCAN single point with band energies, 2 runs (8 atoms, 54 k-points): 11 s (bands at 19 k-points) and 13 s (bands at 13 k-points) on 4 vCPUs (AMD EPYC).", "Our DFT code, HSE06 single point with band energies (8 atoms, 54 k-points, bands at 2 k-points): 43 s on 16 vCPUs (AMD EPYC).", "Our DFT code, r²SCAN single point with band energies (8 atoms, 5×5×5 k-mesh, bands at 4 k-points): 6 s on 4 vCPUs (Intel Xeon).", "Our DFT code, r²SCAN DFPT Γ-point phonons, permittivity and Born charges with their ground state (8 atoms, 5×5×5 k-mesh, further k-points of its own for the field's response): 26 s on 16 vCPUs (AMD EPYC).", "pydefect, finite-size charge corrections, 12 runs: 2 to 4 s each on 4 vCPUs (AMD EPYC), summing to 35 s.", "Its runs, timed or not, include those on the perfect crystal, and the semilocal search for the defect's structures."]}}